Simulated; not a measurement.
{"subject": "A step of wet etching: the Ge–Si bond of GeH₂(SiH₃)–SiH₃, attacked in water by OH⁻, with 6 further water molecules", "context": "The cluster is a free molecule that stands for one site of SiGe, with no lattice to hold it. The etchant is met in TMAH, KOH and ammonia baths. Clusters and etchants are crossed systematically, so this needn't be a workable etch, and one step's rate isn't a film's etch rate.", "cluster_smiles": "[SiH3][GeH2:1][SiH3:2]", "etchant_smiles": "[OH-:3]", "numbered_atoms": "1 is the centre, 2 leaves it, and 3 or an atom like it attacks. Protons on N, O, S and halogens are free to move, so the names are of the starting forms.", "total_charge": -1, "method": {"search": "A learned potential (OrbMol-v2), with a correction for the solvent that we fitted to DFT, searched at random for the complexes, intermediates and saddles, with protons passing directly or by way of the other molecules. It kept only paths on which the named etchant breaks the named bond, though a water may bind the centre too, and which leave the cluster's other bonds whole. So an attack by another of the molecules, on another bond or on a capping group may be faster. Most of that search ran on a quicker network that we taught to copy the potential, which then refined the lowest. All structures are closed shells, so no path by way of radicals, or of the solid's own electrons and holes, was searched.", "structures_and_vibrations": "B3LYP-D4 in PySCF, in a C-PCM continuum of water with SMD's radii (but at least 2 Å for metals), then converged the lowest candidates, followed each saddle downhill to both its ends by relaxations in short steps, and gave the vibrations, by differences of its forces. Its basis is def2-SVP on H to F, and def2-TZVP on heavier atoms without the main groups' f functions, with diffuse functions on N, chalcogens and halogens. Every structure, vibration and energy here is from DFT or beyond. ", "energies": "Final energies are single points by PySCF, in the def2-TZVPD basis with density fitting, in SMD's continuum of water at 25 °C, with SMD18's radii for Br and I and at least 2 Å for each metal. Elements past Kr have def2's scalar-relativistic core potentials, and there is no other relativity, no spin–orbit coupling and no counterpoise correction. The second continuum is C-PCM, with 1.2 times the van der Waals radii (1.32 Å for H, and at least 2.4 Å for metals) and no surface tensions. The values in a vacuum are on the same structures. There most ions with two or more negative charges don't bind their last electrons, which only the basis holds in. CCSD(T) is a composite estimate of its basis limit in a vacuum, with ωB97M-V's solvation energy added: Hartree–Fock in quadruple zeta, MP2's correlation extrapolated from triple and quadruple zeta (both by PySCF), and Psi4's DLPNO-CCSD(T) less its local MP2 in triple zeta, with its normal cut-offs, but for a tight one on pairs and looser ones on triples. The bases are jun-cc-pV(n+d)Z for H, B to F and Al to Cl, cc-pwCVnZ for the d block, and aug-cc-pwCVnZ less its highest diffuse shell for the heavier p block, with core potentials from Cu on. The d block's outer cores and the heavier p block's d shells are correlated, and other cores are frozen. On 14 small reactions of ours, the local approximation was 0.014 eV (0.6% of their mean size) from canonical CCSD(T) on average, and at most 0.04 eV (3%), and bound every complex a little too weakly.", "charges_and_bond_orders": "Charges, Wiberg's bond orders (both in intrinsic atomic orbitals) and frontier levels are ωB97M-V's in SMD. Atoms are numbered by their lines in that point's own structure, and angles are in degrees.", "free_energies": "A free energy adds to each method's energy the zero-point and thermal terms of a rigid rotor and harmonic oscillator, with Grimme's free-rotor entropy for soft modes, at 1 mol/L. Each state is the lowest arrangement that was found for it, with no symmetry number or entropy of conformers, so values are for one bond. Changes of conformer and of hydrogen bonds, the moves of protons away from an intermediate's centre or within the reactants' and products' complexes, and a metal's uptake of water are all taken to be fast.", "barriers_and_rates": "The barrier is the largest rise in free energy along the path, from the separate reactants, their complex, or any intermediate that is reached before that rise's top. B3LYP-D4, with estimated thermal terms, judges which minima off the path are so reached. But where such a minimum seemed deep enough to raise the barrier, and its way in lay within about 30 kJ/mol of that top, ωB97M-V at 25 °C settles it for all methods. Every method's barrier is along the path that is lowest by ωB97M-V, which needn't be its own lowest. Rates are Eyring's, with no tunnelling or recrossing. The continuum is that of pure water at 25 °C at every temperature, which is a rough stand-in for a hot or concentrated bath, and its own entropy is counted in the energy. Bringing molecules together costs a gas's entropy here, so a barrier from the separate reactants probably grows too fast with temperature, by roughly 15 kJ/mol in 100 K, and these rates give no reliable activation energy."}, "known_errors": "These calculations missed their check against measurements, in every method. On 31 measured rates of molecules in water, ωB97M-V's barriers are 13 kJ/mol (17%) off on average, which is over a hundredfold in rate. It orders 49 of 53 clearly different pairs of molecules' rates rightly, but its differences are about as far off as the measured ones are large. Against 19 etch rates of Si, Ge and their compounds, each taken as one site's barrier, it's 27 kJ/mol (30%) off, and orders only 16 of 21 clear pairs rightly, so it doesn't predict selectivities. Its 22 activation energies are 30 kJ/mol (51%) too low on average. No molecule tested an oxidation, fluoride's attack on Si, or any bond of Si or Ge but Si–O, and nothing tested HfO₂, ZrO₂, a low-k film or any III–V compound but AlN. For bonds of Ge, ωB97M-V rightly makes SiGe slower than Si in TMAH, but with a barrier 40 kJ/mol (46%) too high. That of Ge in H₂O₂ is 57 (83%) too high, which wrongly makes it slower than Si there, though it really etches far faster. Water's own path also runs in such a bath, so a barrier above water's doesn't mean that this etchant slows the step. In our own tests, three new searches in place of the one, with an earlier and less thorough way of following them up, moved 102 barriers by 4 kJ/mol (6%) on average, 13 of them by over 10, and by at most 26. Converging and vibrating the structures again in a triple-zeta basis on every atom moved 21 smaller cases' barriers by 1.2 kJ/mol (1.4%) on average, and by at most 4. The forces leave out the grid's response. Adding it, on a finer grid, moved 34 structures' free energies by 0.3 kJ/mol on average (0.4% of a typical barrier), and by at most 3.", "separate_reactants": {"about": "The zero of every level is the cluster alone at 1 mol/L, and the etchant together with its waters at 1 mol/L, each in the continuum. The etchant's waters are arranged as in a further search, for forms with fewer hydrogen bonds, whose softer vibrations lower the free energy. ", "cluster": {"centre": "Ge2", "centre's_charge": 0.05, "centre's_neighbours": [{"atoms": "Ge2–Si3", "group": "SiH₃, which leaves", "length_ang": 2.391, "bond_order": 1.0, "charge": 0.44}, {"atoms": "Ge2–Si1", "group": "SiH₃", "length_ang": 2.391, "bond_order": 1.0, "charge": 0.44, "angle_from_the_leaving_atom": 111}, {"atoms": "Ge2–H7", "group": "H", "length_ang": 1.545, "bond_order": 0.97, "charge": -0.07, "angle_from_the_leaving_atom": 109}, {"atoms": "Ge2–H8", "group": "H", "length_ang": 1.545, "bond_order": 0.97, "charge": -0.07, "angle_from_the_leaving_atom": 109}], "highest_filled_eV": -9.633, "lowest_empty_eV": 1.108}, "etchant_with_its_waters": {"molecules": "OH⁻ + 6 H₂O", "highest_filled_eV": -10.06}}, "mechanism": "direct: no adduct of the new group was found to lie on the path", "lowest_path_found": [{"point": "the reactants' complex", "molecules": "GeSi₂H₈ + OH⁻ + 6 H₂O", "free_energy_at_25_C_kJ_per_mol": {"ωB97M-V": 38.5, "PBE0-D3(BJ)": 37.3, "r²SCAN-D4": 35.4, "LC-ωPBE-D3(BJ)": 41.2, "ωB97M-V in C-PCM": 38.4}, "energy_without_thermal_terms_by_ωB97M-V_kJ_per_mol": -30.2, "centre": "Ge2", "centre's_charge": 0.05, "centre's_neighbours": [{"atoms": "Ge2–Si3", "group": "SiH₃, which leaves", "length_ang": 2.391, "bond_order": 1.0, "charge": 0.43}, {"atoms": "Ge2–Si1", "group": "SiH₃", "length_ang": 2.39, "bond_order": 1.0, "charge": 0.43, "angle_from_the_leaving_atom": 111}, {"atoms": "Ge2–H14", "group": "H", "length_ang": 1.547, "bond_order": 0.96, "charge": -0.07, "angle_from_the_leaving_atom": 109}, {"atoms": "Ge2–H15", "group": "H", "length_ang": 1.542, "bond_order": 0.96, "charge": -0.07, "angle_from_the_leaving_atom": 111}]}, {"point": "held point 1", "what": "No lower saddle was found for this part, in which Ge2–O4 forms and Ge2–Si3 breaks. In its place this is the structure relaxed with Ge2–Si3 held apart, from which DFT falls to the bonded side when it's let go.", "force_left_on_that_bond_eV_per_ang": 0.06, "free_energy_at_25_C_kJ_per_mol": {"ωB97M-V": 121.2, "PBE0-D3(BJ)": 126.5, "r²SCAN-D4": 131.5, "LC-ωPBE-D3(BJ)": 139.4, "ωB97M-V in C-PCM": 120.4}, "energy_without_thermal_terms_by_ωB97M-V_kJ_per_mol": 56.9, "centre": "Ge2", "centre's_charge": 0.64, "centre's_neighbours": [{"atoms": "Ge2–Si3", "group": "SiH₃, which leaves", "length_ang": 4.308, "bond_order": 0, "charge": -0.33}, {"atoms": "Ge2–Si1", "group": "SiH₃", "length_ang": 2.394, "bond_order": 0.97, "charge": 0.42, "angle_from_the_leaving_atom": 65}, {"atoms": "Ge2–O4", "group": "OH", "length_ang": 1.856, "bond_order": 0.69, "charge": -0.81, "hydrogen_bonds_accepted": 2, "angle_from_the_leaving_atom": 154}, {"atoms": "Ge2–H14", "group": "H", "length_ang": 1.531, "bond_order": 0.95, "charge": -0.08, "angle_from_the_leaving_atom": 65}, {"atoms": "Ge2–H15", "group": "H", "length_ang": 1.543, "bond_order": 0.94, "charge": -0.09, "angle_from_the_leaving_atom": 100}], "other_imaginary_modes_counted_as_real_per_cm": ["11i"]}, {"point": "intermediate 1", "what": "an intermediate with the bond broken and a new group on the centre", "molecules": "GeSiH₆O + SiH₃⁻ + 6 H₂O", "free_energy_at_25_C_kJ_per_mol": {"ωB97M-V": 111.6, "PBE0-D3(BJ)": 111.3, "r²SCAN-D4": 112.6, "LC-ωPBE-D3(BJ)": 130.1, "ωB97M-V in C-PCM": 108.7}, "energy_without_thermal_terms_by_ωB97M-V_kJ_per_mol": 39.9, "centre": "Ge2", "centre's_charge": 0.64, "centre's_neighbours": [{"atoms": "Ge2–Si3", "group": "SiH₃, which leaves", "length_ang": 4.178, "bond_order": 0, "charge": -0.28}, {"atoms": "Ge2–Si1", "group": "SiH₃", "length_ang": 2.401, "bond_order": 0.97, "charge": 0.41, "angle_from_the_leaving_atom": 71}, {"atoms": "Ge2–O4", "group": "OH", "length_ang": 1.838, "bond_order": 0.71, "charge": -0.82, "hydrogen_bonds_accepted": 2, "angle_from_the_leaving_atom": 51}, {"atoms": "Ge2–H14", "group": "H", "length_ang": 1.538, "bond_order": 0.95, "charge": -0.09, "angle_from_the_leaving_atom": 150}, {"atoms": "Ge2–H15", "group": "H", "length_ang": 1.543, "bond_order": 0.94, "charge": -0.1, "angle_from_the_leaving_atom": 92}], "imaginary_modes_counted_as_real_per_cm": ["27i"]}, {"point": "saddle 1", "what": "Between the two ends of its descents, H19 moves from O4 to Si3.", "unstable_mode_per_cm": "1300i", "that_mode_mostly_changes": ["O4–H19", "Si3–H19"], "free_energy_at_25_C_kJ_per_mol": {"ωB97M-V": 128.0, "PBE0-D3(BJ)": 121.3, "r²SCAN-D4": 114.3, "LC-ωPBE-D3(BJ)": 140.1, "ωB97M-V in C-PCM": 122.2}, "energy_without_thermal_terms_by_ωB97M-V_kJ_per_mol": 68.0, "centre": "Ge2", "centre's_charge": 0.63, "centre's_neighbours": [{"atoms": "Ge2–Si3", "group": "SiH₃, which leaves", "length_ang": 4.191, "bond_order": 0, "charge": 0.07}, {"atoms": "Ge2–Si1", "group": "SiH₃", "length_ang": 2.4, "bond_order": 0.97, "charge": 0.38, "angle_from_the_leaving_atom": 69}, {"atoms": "Ge2–O4", "group": "OH", "length_ang": 1.798, "bond_order": 0.82, "charge": -0.9, "hydrogen_bonds_accepted": 2, "angle_from_the_leaving_atom": 42}, {"atoms": "Ge2–H14", "group": "H", "length_ang": 1.55, "bond_order": 0.93, "charge": -0.12, "angle_from_the_leaving_atom": 124}, {"atoms": "Ge2–H15", "group": "H", "length_ang": 1.55, "bond_order": 0.93, "charge": -0.12, "angle_from_the_leaving_atom": 125}], "other_changing_bonds": [{"atoms": "Si3–H19", "length_ang": 1.799, "bond_order": 0.6}, {"atoms": "O4–H19", "length_ang": 1.29, "bond_order": 0.35}], "other_imaginary_modes_counted_as_real_per_cm": ["15i"]}, {"point": "the products' complex", "molecules": "GeSiH₅O⁻ + SiH₄ + 6 H₂O", "free_energy_at_25_C_kJ_per_mol": {"ωB97M-V": 26.3, "PBE0-D3(BJ)": 36.7, "r²SCAN-D4": 25.5, "LC-ωPBE-D3(BJ)": 35.1, "ωB97M-V in C-PCM": 24.5}, "energy_without_thermal_terms_by_ωB97M-V_kJ_per_mol": -31.1, "centre": "Ge2", "centre's_charge": 0.64, "centre's_neighbours": [{"atoms": "Ge2–Si3", "group": "SiH₄, which leaves", "length_ang": 4.477, "bond_order": 0, "charge": 0.56}, {"atoms": "Ge2–Si1", "group": "SiH₃", "length_ang": 2.401, "bond_order": 0.96, "charge": 0.38}, {"atoms": "Ge2–O4", "group": "O", "length_ang": 1.78, "bond_order": 0.86, "charge": -0.95, "hydrogen_bonds_accepted": 3}, {"atoms": "Ge2–H14", "group": "H", "length_ang": 1.553, "bond_order": 0.92, "charge": -0.13}, {"atoms": "Ge2–H15", "group": "H", "length_ang": 1.555, "bond_order": 0.92, "charge": -0.13}]}], "barrier": {"at_25_C_kJ_per_mol": {"ωB97M-V": 128.0, "PBE0-D3(BJ)": 126.5, "r²SCAN-D4": 131.5, "LC-ωPBE-D3(BJ)": 140.1, "ωB97M-V in C-PCM": 122.2}, "range_over_the_methods_kJ_per_mol": 17.9, "that_range_as_percent_of_ωB97M-V's_barrier": 14, "by_ωB97M-V_it_runs": "from the separate reactants to saddle 1", "its_parts_by_ωB97M-V_kJ_per_mol": {"energy_in_a_vacuum": 0.1, "the_continuum": 67.9, "zero_point_energy": -0.2, "thermal_enthalpy": -4.2, "minus_T_times_entropy": 64.3}, "the_same_rise_by_the_structures'_B3LYP-D4_kJ_per_mol": 129.8}, "rates": [{"celsius": 25, "barrier_by_ωB97M-V_kJ_per_mol": 128.0, "log10_of_the_rate_per_second_with_1_mol_per_L_of_etchant": {"ωB97M-V": -9.6, "PBE0-D3(BJ)": -9.4, "r²SCAN-D4": -10.2, "LC-ωPBE-D3(BJ)": -11.8, "ωB97M-V in C-PCM": -8.6}, "log10_of_the_dilute_rate_constant_from_the_separate_reactants_by_ωB97M-V_L_per_mol_s": -9.6}, {"celsius": 80, "barrier_by_ωB97M-V_kJ_per_mol": 139.5, "log10_of_the_rate_per_second_with_1_mol_per_L_of_etchant": {"ωB97M-V": -7.8, "PBE0-D3(BJ)": -7.4, "r²SCAN-D4": -8.1, "LC-ωPBE-D3(BJ)": -9.6, "ωB97M-V in C-PCM": -6.9}}], "net_reaction": {"about": "That bond's reaction with the neutral reagent, between separate molecules in the continuum with no explicit water, each at 1 mol/L but for water, which is pure. Against eight measured equilibria, ωB97M-V's net reactions are 28 kJ/mol (109%) too favourable for the four in which HF replaces a borate's OH, and 6 (47%) off on average for the rest.", "smiles": "O + [SiH3][GeH2][SiH3] >> [OH][GeH2][SiH3] + [SiH4]", "free_energy_at_25_C_kJ_per_mol": {"ωB97M-V": -3.8, "PBE0-D3(BJ)": 12.1, "r²SCAN-D4": 2.0, "LC-ωPBE-D3(BJ)": 5.4, "CCSD(T)": 4.0, "ωB97M-V in C-PCM": -3.7}, "energy_without_thermal_terms_by_ωB97M-V_kJ_per_mol": 14.4}, "other_saddles_or_held_points": {"about": "These are the structures' own B3LYP-D4 energies, with no thermal terms, above the reactants' complex. None is on the paths above.", "list": [{"between": ["the reactants' complex", "an adduct"], "is_a_saddle": true, "energy_kJ_per_mol": 111.4, "changing_bonds_ang": ["Ge–Si 2.53", "Ge–O 2.22"]}, {"between": ["intermediate 1", "an adduct"], "is_a_saddle": true, "energy_kJ_per_mol": 120.6, "changing_bonds_ang": ["Ge–Si 2.72", "Ge–O 2.02"]}]}, "starts_in_the_search": 9273, "series": ["Ge–SiH₃, with H or SiH₃ on the centre, in which what changes is the number of SiH₃ groups on the centre", "Ge(SiH₃)–SiH₃, with H or OH on the centre, in which what changes is the number of OH groups on the centre", "Ge(SiH₃)–SiH₃, with H or F on the centre, in which what changes is the number of F groups on the centre", "MH₂ with two M′H₃ groups, one of which leaves, in which what changes is the elements M and M′", "GeH₂(SiH₃)–SiH₃ with each etchant"], "structures_ang": {"the separate cluster": ["Si -1.481 -1.152 -0.720", "Ge -0.502 0.791 0.270", "Si 1.864 0.550 0.514", "H -1.223 -2.344 0.131", "H -2.951 -0.991 -0.875", "H -0.888 -1.396 -2.061", "H -0.806 2.025 -0.609", "H -1.141 1.042 1.655", "H 2.465 1.764 1.126", "H 2.170 -0.618 1.382", "H 2.494 0.328 -0.813"], "the reactants' complex": ["Si -0.855 0.594 -3.677", "Ge 0.163 -1.391 -2.818", "Si 2.531 -1.112 -2.645", "O 0.494 1.104 0.196", "O -2.003 0.594 -0.256", "O 1.546 -1.177 0.827", "O 0.170 1.927 2.607", "O -1.781 -1.291 3.676", "O 0.943 -0.616 3.467", "O -2.498 1.121 2.413", "H -0.418 1.789 -2.913", "H -2.338 0.512 -3.643", "H -0.433 0.772 -5.093", "H -0.124 -2.554 -3.797", "H -0.450 -1.785 -1.458", "H 3.102 -1.015 -4.016", "H 3.171 -2.262 -1.957", "H 2.868 0.136 -1.917", "H 0.961 1.631 -0.467", "H -1.007 0.796 -0.145", "H -2.037 -0.338 -0.514", "H 0.990 -1.848 0.405", "H 1.157 -0.284 0.515", "H 0.357 1.699 1.621", "H 0.562 2.798 2.770", "H -2.133 -0.479 3.245", "H -0.807 -1.148 3.648", "H 0.743 0.335 3.316", "H 1.187 -0.932 2.563", "H -1.622 1.531 2.592", "H -2.438 0.893 1.454"], "held point 1": ["Si -1.838 -2.355 -0.393", "Ge -0.776 -1.025 1.292", "Si -3.680 1.051 -1.120", "O 0.895 -1.759 1.628", "O -0.437 1.724 -1.940", "O 3.100 1.391 0.778", "O 0.921 2.938 0.060", "O 2.609 -1.042 -0.446", "O 1.095 -0.487 -2.632", "O 2.436 -0.015 3.095", "H -1.539 -3.780 -0.081", "H -3.306 -2.159 -0.361", "H -1.308 -2.041 -1.740", "H -0.386 0.403 0.899", "H -1.525 -1.041 2.641", "H -4.549 2.309 -1.228", "H -4.164 0.639 0.272", "H -4.618 0.129 -1.901", "H 2.867 1.009 1.656", "H 0.045 0.897 -2.177", "H -1.362 1.444 -1.686", "H 0.848 -2.682 1.925", "H 2.329 1.955 0.529", "H 1.178 3.804 -0.290", "H 0.408 2.503 -0.674", "H 2.845 -0.151 -0.087", "H 2.024 -1.415 0.252", "H 0.540 -1.263 -2.801", "H 1.634 -0.727 -1.832", "H 1.868 -0.684 2.642", "H 1.846 0.432 3.720"], "intermediate 1": ["Si 2.129 -0.047 3.241", "Ge 0.724 1.727 2.439", "Si 2.609 -0.071 -0.828", "O 0.008 1.207 0.827", "O -0.084 1.099 -2.713", "O -0.072 -2.670 -0.852", "O -1.463 -1.138 1.027", "O -3.301 -0.373 -0.810", "O -1.942 2.101 -0.875", "O -1.510 -1.297 -2.774", "H 1.847 -0.291 4.680", "H 1.838 -1.283 2.474", "H 3.561 0.306 3.089", "H -0.535 1.961 3.292", "H 1.465 3.059 2.202", "H 3.720 0.088 0.199", "H 3.469 0.045 -2.080", "H 2.543 -1.599 -0.791", "H 0.730 0.904 0.198", "H 0.648 0.878 -2.090", "H -0.753 1.541 -2.138", "H -0.543 -2.222 -1.599", "H 0.819 -2.277 -0.851", "H -0.947 -1.744 0.446", "H -0.941 -0.300 1.012", "H -4.215 -0.600 -0.584", "H -2.737 -0.704 -0.061", "H -1.284 1.875 -0.173", "H -2.553 1.332 -0.875", "H -0.974 -0.470 -2.842", "H -2.256 -1.038 -2.191"], "saddle 1": ["Si 3.042 2.154 2.224", "Ge 0.670 1.826 2.384", "Si 2.244 -0.050 -1.017", "O 0.087 0.821 1.012", "O -0.930 0.548 -2.940", "O -0.013 -3.085 -0.586", "O -1.101 -1.523 1.497", "O -3.278 -0.980 -0.006", "O -1.946 1.470 -0.574", "O -1.910 -1.972 -2.242", "H 3.499 2.962 3.389", "H 3.769 0.859 2.247", "H 3.407 2.885 0.984", "H -0.081 3.181 2.350", "H 0.303 1.102 3.704", "H 2.412 -1.550 -1.153", "H 3.676 0.404 -0.879", "H 1.941 0.333 -2.452", "H 1.021 0.482 0.189", "H 0.037 0.554 -2.841", "H -1.271 0.948 -2.097", "H -0.642 -2.704 -1.250", "H 0.843 -2.673 -0.789", "H -0.665 -2.118 0.847", "H -0.637 -0.644 1.372", "H -4.118 -1.220 0.412", "H -2.561 -1.222 0.643", "H -1.182 1.292 0.050", "H -2.568 0.736 -0.387", "H -1.530 -1.122 -2.568", "H -2.517 -1.693 -1.522"], "the products' complex": ["Si -3.479 0.301 -1.053", "Ge -1.713 -1.293 -1.381", "Si -1.746 0.031 2.896", "O -0.137 -0.533 -1.049", "O 1.506 -1.536 0.648", "O 1.563 -0.196 -2.979", "O 2.046 0.456 2.515", "O -0.098 1.983 -0.439", "O 3.446 -0.284 -0.941", "O 2.579 2.108 0.265", "H -3.329 1.450 -1.985", "H -4.810 -0.322 -1.296", "H -3.467 0.831 0.336", "H -1.900 -2.520 -0.449", "H -1.728 -1.812 -2.846", "H -0.988 -0.208 4.149", "H -3.200 0.005 3.193", "H -1.425 -1.026 1.910", "H 1.352 -2.485 0.753", "H -1.383 1.359 2.344", "H 0.795 -1.195 -0.012", "H 1.559 -0.985 -3.540", "H 0.848 -0.363 -2.272", "H 2.264 1.133 1.837", "H 1.813 -0.327 1.968", "H -0.593 2.085 0.387", "H -0.154 0.988 -0.660", "H 2.906 -0.835 -0.330", "H 2.889 -0.257 -1.756", "H 1.630 2.123 -0.010", "H 2.952 1.325 -0.202"]}, "run_times": ["search by a learned potential (OrbMol-v2) plus a model of solvation (31 atoms): 723 s on 32 vCPUs (Intel Xeon).", "convergence of saddles, with the descents to their ends, by B3LYP-D4 in C-PCM water, in PySCF, 4 runs (31 atoms): 828 to 2,932 s each on 8 vCPUs (AMD EPYC, Intel Xeon).", "relaxation of the lowest candidates by B3LYP-D4 in C-PCM water, in PySCF, 3 runs (31 atoms): 496 to 717 s each on 8 vCPUs (AMD EPYC, Intel Xeon).", "vibrations by B3LYP-D4 in C-PCM water, in PySCF, 5 runs (31 atoms): 669 to 927 s each on 32 vCPUs (AMD EPYC, Intel Xeon).", "def2-TZVPD single points in PySCF, in four functionals in SMD water, and in ωB97M-V also in C-PCM and a vacuum, 13 runs (3 to 31 atoms): 18 to 1,630 s each on 4 vCPUs (AMD EPYC, Intel Xeon).", "search by a learned potential (OrbMol-v2) plus a model of solvation, 2 runs (11 to 20 atoms): 19 to 803 s each on 16 vCPUs (AMD EPYC).", "relaxation of the lowest candidates by B3LYP-D4 in C-PCM water, in PySCF, 5 runs (3 to 20 atoms): 15 to 267 s each on 4 vCPUs (AMD EPYC).", "vibrations by B3LYP-D4 in C-PCM water, in PySCF, 4 runs (3 to 11 atoms): 7 to 152 s each on 4 vCPUs (AMD EPYC).", "vibrations by B3LYP-D4 in C-PCM water, in PySCF (20 atoms): 323 s on 16 vCPUs (AMD EPYC).", "search by a learned potential (OrbMol-v2) plus a model of solvation, 3 runs (3 to 9 atoms): 10 to 30 s each on 4 vCPUs (AMD EPYC)."]}